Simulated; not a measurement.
{"formula": "ErTmH2I4", "space_group": "P-6m2", "property": "relaxed structure and formation energy", "method": {"name": "r²SCAN+rVV10", "program": "our DFT code", "known_error": "On layered crystals in our tests, it missed measured formation enthalpies by 0.08 eV per atom and volumes by 1.9% on average. Its competing phases and elements may have used any of our builds. Put on one zero, their energies agreed within 0.13 meV per atom in nine of ten, but about one magnetic run in fifty ended in another state."}, "notes": ["A learned potential took the relaxation's first steps, and DFT finished it. No distortion of lower symmetry was looked for, except any that an order of spins or orbitals brings, so the crystal may be unstable against one.", "The values with spin–orbit coupling rest on a further run, with no atom moved. All the others leave it out. In our tests on six compounds, our DFT code and VASP differed by 0.01 eV per atom on average in the coupling's effect on the formation energy.", "The hull is built from a list of measured and predicted phases of these elements, in the same method. Most of those were relaxed by a learned potential and then loosely by DFT, which in a few left the potential's cell as it was.", "The formation energy leaves out zero-point energy, which matters with so much hydrogen.", "A label such as H1 counts that element's sites, in the structure's order.", "Our list of phases has no other structure of this formula, so none was compared.", "Er and Tm are calculated as trivalent, with their 4f electrons held in the core, so those moments and levels are left out. Their PAW files are pslibrary's, regenerated with an added f projector that was set by agreement with VASP.", "Holding 4f in the core leaves false steps in formation energy from one lanthanide to the next. The energy above the hull mostly cancels these steps. A frozen 4f shell overstates the lanthanides' contraction. In our r²SCAN tests against measured cells, insulators' volumes were typically 2% too large with Pr or Nd and 1 to 2% too small with Dy to Tm, against 0.5% too large with Y, La or Lu. Tm's empty 4f level may really lie below the conduction band, and narrow the gap.", "The gap in r²SCAN+rVV10 is usually too narrow, unless a real 4f level lies inside it.", "With spin–orbit coupling a gap in r²SCAN+rVV10 is usually too narrow, so it needn't be nearer the real one than the gap without.", "Its values with spin–orbit coupling are our DFT code's without it, plus the changes that VASP finds in r²SCAN, since our DFT code can't add it with our PAW files that hold 4f electrons in the core."], "structure": {"cell": {"a": 3.929, "c": 15.387}, "sites": [["Er", "1a", 0, 0, 0], ["Tm", "1b", 0, 0, 0.5], ["H", "1c", "1/3", "2/3", 0], ["H", "1f", "2/3", "1/3", 0.5], ["I", "2h", "1/3", "2/3", 0.3648], ["I", "2i", "2/3", "1/3", 0.136]], "relaxed_in": "r²SCAN+rVV10", "before_relaxation": {"source": "a calculated one from the Open Quantum Materials Database", "space_group": "P-6m2", "cell": {"a": 3.954, "c": 16.543}, "sites": [["Er", "1a", 0, 0, 0], ["Tm", "1b", 0, 0, 0.5], ["H", "1c", "1/3", "2/3", 0], ["H", "1f", "2/3", "1/3", 0.5], ["I", "2h", "1/3", "2/3", 0.3733], ["I", "2i", "2/3", "1/3", 0.1269]]}}, "values": {"formation_energy_eV_per_atom": -1.364, "energy_above_hull_meV_per_atom": 0, "band_gap_eV": 3.21, "gap_is_direct": false, "least_direct_gap_eV": 3.53, "density_g_per_cm3": 6.83, "volume_Å3_per_atom": 25.71, "magnetic_order_without_4f_moments": "none", "formation_energy_with_spin_orbit_eV_per_atom": -1.346, "band_gap_with_spin_orbit_eV": 3.05, "least_direct_gap_with_spin_orbit_eV": 3.39, "dimensions_of_bonding": 2, "is_polar": false, "nearest_neighbours_Å": {"Er–H": 2.27, "Tm–H": 2.27, "Tm–I": 3.08, "Er–I": 3.09}, "neighbours": {"Er": "3 H at 2.27 Å and 6 I at 3.09 Å [ErH₃I₆ tricapped trigonal prism]", "Tm": "3 H at 2.27 Å and 6 I at 3.08 Å", "H1": "3 Er at 2.27 Å", "H2": "3 Tm at 2.27 Å", "I1": "3 Tm at 3.08 Å", "I2": "3 Er at 3.09 Å"}, "shortest_distances_of_other_pairs_Å": {"Er–Er": 3.93, "Tm–Tm": 3.93}, "lowest_mixture_of_other_formulas": [{"formula": "ErHI2", "space_group": "P6_3/mmc", "share_of_atoms": 0.5, "formation_energy_eV_per_atom": -1.371, "structure_is_from": "OQMD"}, {"formula": "TmHI2", "space_group": "P6_3/mmc", "share_of_atoms": 0.5, "formation_energy_eV_per_atom": -1.356, "structure_is_from": "OQMD"}], "energy_above_that_mixture_meV_per_atom": 0}, "notes_on_the_results": {"notes": ["Through its 3 H and 6 I, Er shares faces with 6 Er. Through its 3 H and 6 I, Tm shares faces with 6 Tm.", "The strongest bonds, judged by their lengths, form layers, and the shortest contact between those is I–I at 4.19 Å.", "The formation energy is relative to hcp Er (taken without spin, though weak 5d moments would lower that metal by about 20 meV per atom in r²SCAN with 4f frozen), hcp Tm (taken without spin, though weak 5d moments would lower that metal by about 25 meV per atom in r²SCAN with 4f frozen), H₂ molecules and solid I₂.", "No moments survive from a start with parallel spins.", "The band gap is indirect, from a point near k = (0.04, 0, 0) to a point near k = (0.21, 0, 0). The least direct gap lies at a point near k = (0.12, 0, 0). Here k is in the reciprocal axes of the conventional cell.", "In VASP's r²SCAN, the gap with spin–orbit coupling is 3.08 eV, against 3.24 eV without it. Its band edges weren't searched for again with spin–orbit coupling, so its gap with that may be too wide."]}, "run_times": {"relaxation_and_ground_state": ["The learned potential PET-OMat, first guess at the structure, which DFT may not use (8 atoms): 6 s on 4 vCPUs (AMD EPYC).", "Our DFT code, r²SCAN+rVV10 single point (8 atoms, 72 k-points, spin-polarised): 15 s on 4 vCPUs (Intel Xeon).", "Our DFT code, r²SCAN+rVV10 relaxation, 2 runs (8 atoms, 72 k-points): 17 s (2 steps) and 27 s (7 steps) on 4 vCPUs (Intel Xeon).", "Our DFT code, r²SCAN+rVV10 relaxation (8 atoms, 300 k-points, 4 steps): 28 s on 16 vCPUs (Intel Xeon).", "Our DFT code, r²SCAN+rVV10 single point with band energies, 3 runs (8 atoms, 72 k-points): from 14 s (bands at 14 k-points) to 17 s (bands at 57 k-points) on 4 vCPUs (Intel Xeon), summing to 46 s."]}}